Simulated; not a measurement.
{"formula": "SrCaLaBiO6", "space_group": "Pc", "property": "dielectric response", "method": {"name": "r²SCAN perturbation theory, at 0 K", "program": "dft", "known_error": "In our tests of r²SCAN on salts of Pb or Bi, without spin–orbit coupling, the static permittivity was typically 17% from the measured one and up to 68% (12 crystals), and no electronic permittivity under 10 was compared with a measurement."}, "notes": ["r²SCAN can greatly overstate the polar distortion of a salt of Pb or Bi, and the frequencies and the static permittivity may then be well off.", "The indices and the reflectance, at normal incidence, hold well below the gap and above the vibrations, and the polarisability is by Clausius and Mossotti's relation. A single permittivity is a mean over directions, and the single index and the reflectance follow from the mean electronic permittivity. The principal indices are listed lowest first, and the birefringence is their spread.", "Tensors have x along a and y in the plane of a and b, and a Born tensor is that of the atom at its site's listed position, with a row for each direction of the field. An element's sites are numbered in the structure's order.", "The listed frequencies are harmonic, at Γ and transverse, with each degenerate set given once. Stability away from Γ wasn't calculated.", "The static permittivity is for a cell that keeps its shape, so it leaves out any part from a piezoelectric strain.", "The remaining notes are on the crystal's structure and ground state.", "The gap in r²SCAN is typically 20 to 30% too narrow, by our tests."], "values": {"static_permittivity": 19.2, "electronic_permittivity": 4.16, "ionic_permittivity": 15.0, "refractive_index": 2.04, "principal_refractive_indices": [2.019, 2.046, 2.055], "birefringence": 0.036, "reflectance_below_the_gap": 0.117, "electronic_polarisability_Å3_per_formula_unit": 18.3, "static_permittivity_tensor": [[18.2, 0, 1.6], [0, 16.9, 0], [1.6, 0, 22.6]], "electronic_permittivity_tensor": [[4.21, 0, -0.04], [0, 4.19, 0], [-0.04, 0, 4.09]], "born_charges_e": [{"site": "Sr", "mean": 2.47, "tensor": [[2.55, -0.14, -0.08], [-0.11, 2.51, 0.05], [0.06, 0.14, 2.34]]}, {"site": "Ca", "mean": 2.66, "tensor": [[2.62, -0.23, 0.32], [0.13, 2.76, 0.09], [-0.21, 0.19, 2.61]]}, {"site": "La", "mean": 4.11, "tensor": [[4.26, -0.2, -0.33], [-0.33, 4.21, -0.11], [0.1, 0.33, 3.86]]}, {"site": "Bi", "mean": 4.47, "tensor": [[4.48, -0.11, -0.05], [-0.17, 4.43, -0.17], [-0.13, 0.04, 4.49]]}, {"site": "O1", "mean": -2.34, "tensor": [[-2.75, -0.3, -0.4], [-0.3, -1.72, 0.08], [-0.37, 0.01, -2.54]]}, {"site": "O2", "mean": -2.27, "tensor": [[-1.92, -0.23, -0.11], [-0.28, -2.27, 0.23], [-0.1, 0.25, -2.62]]}, {"site": "O3", "mean": -2.3, "tensor": [[-2.54, -0.17, 0.37], [-0.24, -2.31, -0.16], [0.42, -0.25, -2.05]]}, {"site": "O4", "mean": -2.23, "tensor": [[-2.32, -0.27, 0.37], [-0.24, -2.39, 0.04], [0.38, 0.06, -1.97]]}, {"site": "O5", "mean": -2.34, "tensor": [[-2.0, -0.22, 0.01], [-0.3, -2.95, 0.65], [-0.02, 0.62, -2.06]]}, {"site": "O6", "mean": -2.23, "tensor": [[-2.38, -0.32, -0.11], [-0.28, -2.26, 0.2], [-0.11, 0.14, -2.05]]}], "infrared_active_frequencies_cm-1": [69, 85, 95, 96, 106, 111, 113, 115, 120, 121, 129, 133, 143, 144, 153, 168, 190, 195, 208, 212, 219, 223, 233, 237, 242, 257, 257, 263, 266, 270, 271, 285, 310, 314, 320, 324, 330, 334, 354, 368, 375, 379, 407, 413, 446, 470, 485, 494, 508, 508, 515, 516, 539, 540, 576, 609, 610], "permittivity_that_each_adds": [0.2, 1.71, 0.68, 0.02, 0.23, 0.12, 0.14, 1.26, 0.01, 0.0, 0.26, 0.71, 1.54, 0.42, 0.45, 0.02, 0.0, 0.13, 0.29, 0.13, 0.03, 0.83, 0.05, 0.97, 0.03, 0.18, 0.04, 0.02, 0.07, 0.02, 0.27, 0.67, 0.44, 0.25, 0.35, 0.66, 0.01, 0.84, 0.09, 0.01, 0.02, 0.03, 0.0, 0.02, 0.0, 0.02, 0.01, 0.01, 0.08, 0.14, 0.11, 0.21, 0.01, 0.18, 0.0, 0.0, 0.0], "other_optical_frequencies_cm-1": [], "highest_polar_longitudinal_frequency_cm-1": 618}, "structure": {"cell": {"a": 5.848, "b": 6.068, "c": 10.244, "beta": 124.91}, "sites": [["Sr", "2a", 0, 0.2026, 0], ["Ca", "2a", 0.2636, 0.2455, 0.7499], ["La", "2a", 0.5267, 0.3075, 0.497], ["Bi", "2a", 0.7635, 0.2472, 0.2504], ["O", "2a", 0.1213, 0.2057, 0.4868], ["O", "2a", 0.4259, 0.301, 0.013], ["O", "2a", 0.5271, 0.0657, 0.3085], ["O", "2a", 0.632, 0.474, 0.8147], ["O", "2a", 0.8737, 0.0463, 0.6877], ["O", "2a", 0.9993, 0.4439, 0.201]], "relaxed_in": "r²SCAN", "starting_structure": "a calculated one from the Materials Project"}, "ground_state": {"method": "r²SCAN", "program": "dft", "energy_above_hull_meV_per_atom": 0, "magnetic_order": "none"}, "notes_on_the_results": {"notes": ["Of the 15.0 that the ions add to the mean permittivity, 1.71 comes from the vibration at 85 cm⁻¹ (kinetic energy 47% Bi, 27% O, 14% La and 11% Sr), 1.54 from that at 143 cm⁻¹ (28% Sr, 24% La, 22% O and 22% Bi) and 1.26 from that at 115 cm⁻¹ (71% Sr and 18% O). The lowest vibration that adds 0.1 or more is at 69 cm⁻¹ (40% Bi, 25% La, 19% O and 16% Sr), and adds 0.20. The polar vibrations' mean frequency, weighted by what each adds and taken over inverse squares, is 140 cm⁻¹.", "The lowest optical vibration's kinetic energy is 40% Bi, 25% La, 19% O and 16% Sr, and the highest one's 100% O."]}, "run_times": {"this_property": ["r²SCAN DFPT Γ-point phonons, permittivity and Born charges with their ground state (20 atoms, 36 k-points, further k-points of its own for the field's response): 57 s on 16 vCPUs (AMD EPYC)."]}}